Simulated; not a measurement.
{"formula": "In2O3", "space_group": "Ia-3", "property": "point defect", "of": {"defect": "N on O's site"}, "method": {"name": "r²SCAN supercell at one k-point, searched from several starting structures in PBEsol, corrected for its size, and set against HSE06's band edges, with the energies of the states that are stable or nearly so from a larger supercell of 160 atoms", "program": "VASP 6.6.1, with our DFT code for the band edges and the permittivity, and pydefect 0.10.1 for the correction", "known_error": "Twenty-four acceptors' levels were 0.26 eV from measured ones on average, and mostly too deep; formation energies were 0.5 eV off for Schottky and Frenkel pairs, nearly all in halides, and a like calculation of neutral oxygen vacancies was 0.8 eV off; those tests had no larger supercell, with which 21 acceptors' error fell from 0.22 to 0.16 eV."}, "notes": ["The remaining notes are on the crystal's structure and ground state.", "The gap of an oxide of Zn, Cd, In or tetravalent Sn in r²SCAN is often half the real one."], "caution": "Some of these results are doubtful; see the notes after them.", "structure": {"cell": {"a": 10.158}, "sites": [["In", "8a", 0, 0, 0], ["In", "24d", 0.2839, 0, 0.25], ["O", "48e", 0.0954, 0.1402, 0.6321]], "relaxed_in": "r²SCAN", "starting_structure": "a measured one from the Crystallography Open Database"}, "values": {"host_band_gap_eV": 2.6, "stable_charges": null, "transition_levels": [{"charges": "+3/+2", "above_valence_band_eV": 1.1, "below_conduction_band_eV": 1.49}, {"charges": "+2/+1", "above_valence_band_eV": null, "below_conduction_band_eV": null}, {"charges": "+1/0", "above_valence_band_eV": null, "below_conduction_band_eV": null}, {"charges": "0/-1", "above_valence_band_eV": 2.01, "below_conduction_band_eV": 0.59}], "formation_energy_with_fermi_level_at_valence_band_top_eV": {"+3": -0.89, "+2": 0.22, "+1": null, "0": 2.88, "-1": 4.89}, "formation_energy_with_fermi_level_in_mid_gap_eV": null, "growth_for_these_energies": {"favours_the_defect": "most", "chemical_potentials_from_elements_at_0_K_eV": {"N": -1.03, "O": -3.07}, "in_equilibrium_with": ["N₂ gas at 1000 K and 1 bar", "solid InO from Alexandria"]}, "unpaired_electrons": {"+3": 2, "+2": 1, "+1": 0, "0": 1, "-1": 0}, "capture_of_a_carrier": {"charge_before": -1, "captures": "hole", "zero_phonon_line_eV": 2.01, "relaxation_energy_eV": 0.76, "mean_phonon_energy_meV": 44, "huang_rhys_factor": 17.1, "classical_barrier_to_nonradiative_capture_eV": 0.51, "emission_peak_if_radiative_eV": 1.25, "emission_width_at_300_K_eV": 0.52}}, "ground_state": {"method": "r²SCAN", "program": "our DFT code", "energy_above_hull_meV_per_atom": 0, "magnetic_order": "none"}, "notes_on_the_results": {"notes": ["Charges from +3 to −1 were calculated, in a supercell of 80 atoms whose images lie 10.2 Å apart. There, at one mean-value k-point, away from Γ, VASP relaxed 37 defect structures with PBEsol, and then, with r²SCAN, the best at each charge that the defect held. A relaxation stops, often at its first step in the second functional, once it is predicted to gain under 4 meV more in the first or 8 meV in the second, and that gain is counted. One that runs out of steps may have up to 50 meV left. The size correction (after Kumagai and Oba) uses a static permittivity of 10.5.", "Aligned by the mean electrostatic potential, HSE06's valence-band top lies 0.72 eV below r²SCAN's, and its conduction-band bottom 0.21 eV above r²SCAN's, whose gap is 1.66 eV with the supercell's settings. Unless it is said below, a deep level stays put while those edges move, so its depth changes by that edge's shift.", "With r²SCAN, VASP also relaxed the states that are stable or nearly so in a larger supercell, of 160 atoms whose images lie 14.4 Å apart, and corrected them likewise. That changed their energies by +0.11 eV at +3, +0.09 eV at +2, +0.01 eV at +1, 0.00 eV at 0 and −0.01 eV at −1. The results include those changes, while the structures, the relaxation that follows a capture and any other state's energy are the first cell's. Counting from the valence-band top, the first cell alone gave (+3/+2) at 1.13 eV; (+2/0) at 1.38 eV; (0/−1) at 2.02 eV. Not all of that is settled.", "At a charge of −1, it has 4 In at 2.09 to 2.16 Å, where O had 4 In at 2.14 to 2.23 Å. At a charge of 0, with one unpaired electron and 66% of the atoms' spin on one N, it has 4 In at 2.14 to 2.38 Å, where O had 4 In at 2.14 to 2.23 Å. At a charge of +2, with one unpaired electron and 81% of the atoms' spin on one N and one O, it has 1 O at 1.41 Å and 3 In at 2.24 to 2.36 Å, where O had 4 In at 2.14 to 2.23 Å, and lies 0.8 Å off the site, and one O atom has moved 0.9 Å towards the defect's site. At a charge of +3, with two unpaired electrons and 86% of the atoms' spin on one N and one O, it has 1 O at 1.30 Å and 1 In at 2.31 Å, where O had 4 In at 2.14 to 2.23 Å, and lies 0.9 Å off the site, and one O atom has moved 0.9 Å towards the defect's site.", "At a charge of −1 the defect can capture a hole from the valence-band top, which frees 2.01 eV. The atoms then move, by 2.2 amu^½ Å in mass-weighted distance, and give 0.76 eV to phonons, so the emission peaks at 1.25 eV. Of that relaxation, 0.25 eV is the correction for the cell's size, mostly for the ions' polarisation beyond it. The motion and its forces are only those within the cell. By the forces that set off that motion, the phonons' mean energy is 44 meV, and so the Huang–Rhys factor is 17. That makes the band 0.43 eV wide at half its height in the cold, and 0.52 eV at 300 K. The two states' parabolas cross 0.51 eV up, which is the classical barrier to capture without light. Any error in HSE06's gap passes into these energies. Stiff modes rule the phonons' mean energy, so the Huang–Rhys factor is a lower bound. The hole is taken from its band's edge, though by this method it first traps itself in this crystal, by 0.34 eV, which would lower the zero-phonon line by as much. In our tests in GaN, this method's emission peaks were 0.15 to 0.9 eV too low.", "The closed shell at a charge of +1 came out unstable beside a stable open one, from whose structure it wasn't started. So a lower form or spin of it may have been missed, and its energy and levels aren't settled. That charge may be the lowest in mid-gap, so the energy there isn't settled.", "These numbers aren't settled, and are only for information. The charges that came out stable are +3, +2, 0 and −1. With the Fermi level at the valence-band top, the formation energy came out at 1.65 eV at a charge of +1. Counted from the valence-band top, the runs put the level (+2/0) at 1.33 eV. In mid-gap the formation energy came out at 2.81 eV.", "N₂ and O₂ are taken as no richer than at 1000 K and 1 bar, and all else is at 0 K. With the Fermi level less than 0.30 eV above the valence-band top its energy is below zero, so it would form until it had pushed the Fermi level back.", "Its structure at a charge of +1 isn't described here, and may differ by bonds that are broken or made. Each charge's spin was chosen in PBEsol, at a k-point that splits degenerate levels, so a higher one may be the true one. Only the nearest neighbours are listed, so longer bonds may be left out. HSE06 often makes so wide a gap too narrow, by a few tenths of an eV or, in the widest, by over 2 eV, so levels may lie further from one edge or both than is given, and one just inside the true gap may be missed. The edges' error also passes into the formation energies of charged states, and of those with a shallow or localised carrier."]}, "run_times": {"this_property": ["Our DFT code, r²SCAN single point (40 atoms, 3×3×3 k-mesh): 7 s on 4 vCPUs (AMD EPYC).", "Our DFT code, HSE06 single point with band energies (40 atoms, 3×3×3 k-mesh, bands at 4 k-points): 1.7 min on 32 vCPUs (AMD EPYC).", "Our DFT code, r²SCAN single point with band energies (40 atoms, 32 k-points, bands at 4 k-points): 18 s on 4 vCPUs (AMD EPYC).", "Our DFT code, r²SCAN DFPT Γ-point phonons, permittivity and Born charges with their ground state (40 atoms, 3×3×3 k-mesh, 3×3×3 k-mesh for the density and further k-points of its own for the field's response): 2.6 min on 16 vCPUs (AMD EPYC).", "pydefect, finite-size charge corrections, 43 runs: 1 to 3 s each on 4 vCPUs, summing to 85 s.", "Its runs, timed or not, include those on the perfect crystal, and any on an element, but not those behind its hull of competing phases."]}}